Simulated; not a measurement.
{"material": "amorphous In₆₄Zn₂₁Ga₉Sn₆ oxide", "family": "amorphous oxide semiconductors", "design": {"base": "In", "second": "Ga", "second_percent": 9, "third": "Sn", "third_percent": 6, "fourth": "Zn", "fourth_percent": 21}, "nominal_atomic_percent": {"Ga": 3.71, "In": 26.39, "O": 58.76, "Sn": 2.47, "Zn": 8.66}, "method": "One cell of this glass, which learned potentials quenched from the melt and DFT then relaxed. One cell's values scatter about the glass's. Springs kept the hot anions from pairing. So fast a quench leaves more disorder than a real glass has, and the composition may really crystallise or unmix. VASP then calculated the cells in r²SCAN+rVV10 at one k-point, without spin. A cell counts as relaxed if no force is over 0.15 eV/Å. A learned potential proposes how the ions follow a strain or a field, and directions in which it slides are pinned. That can leave one cell's modulus a fifth too high. The moduli are Voigt's averages, an upper bound. Neighbours are counted within 1.32 times the cation's usual distance to its three nearest anions, and their means are over the cations. The mean bond length averages each kind of bond's median. The formation energy is from the elements' crystals and molecules, whose runs had their own cutoff and k-meshes, with no correction. The electrons' responses are plain r²SCAN's. The spectrum is of independent electrons on a finer mesh, with the empty bands raised by HSE06's shift. Tauc's line is fitted where α is 30,000 to 200,000 per cm, and no gap is given where it ends well below the cells' lowest transitions. The index is at 633 nm, from ε∞ in a finite field, with that spectrum's dispersion.", "check_against_measurements": {"summary": "Against measurements on dense films and bulk glasses of oxides and oxynitrides, this method's mean error, and its root-mean-square error in a change, were: density 1% low and 5% (45 cases); Young's modulus 18% low and 21% (29 cases); index 1% high and 3% (34 cases); dielectric constant κ 3% low and 37% (76 cases); Tauc gap 13% low and 23% (31 cases, and 1 with no value). Over amorphous materials of all sorts, they were 1% high and 2% for 50 bond lengths, and 1% high and 13% for 53 coordination numbers. No formation energy or thermal conductivity was compared.", "properties": {"density": {"bar": "met", "least_change_taken_as_resolved": "12%"}, "Young's modulus": {"bar": "missed, with an error in a change of 21% (23% among films), against a bar of 11% and 64% for predicting no change", "least_change_taken_as_resolved": "26%"}, "refractive index": {"bar": "missed, with an error in a change of 4.1% among films, against a bar of 3.5% and 19% for predicting no change", "least_change_taken_as_resolved": "7%"}, "dielectric constant κ": {"bar": "missed, with an error in a change of 37% (45% among films), against a bar of 15% and 90% for predicting no change", "least_change_taken_as_resolved": "57%"}, "mean bond length": {"bar": "missed, with an error in a change of 2.7% among films, against a bar of 2% and 22% for predicting no change", "least_change_taken_as_resolved": "4%"}, "mean coordination number": {"bar": "missed, with an error in a change of 13% (15% among films), against a bar of 10% and 69% for predicting no change", "least_change_taken_as_resolved": "17%"}}}, "atoms_in_the_cell": {"Ga": 4, "In": 26, "O": 58, "Sn": 2, "Zn": 9}, "density_g_per_cm3": 6.475, "youngs_modulus_gpa": 116.144, "mean_coordination": 5.268, "mean_bond_length_angstrom": 2.106, "formation_energy_ev_per_atom": -1.771, "bulk_modulus_gpa": 111.672, "shear_modulus_gpa": 43.773, "failures": [], "structure_from_the_learned_potential": {"cubic_cell_side_angstrom": 10.879, "positions_angstrom": {"Ga": [[2.105, 7.746, 10.765], [2.748, 5.555, 5.02], [10.767, 7.133, 9.07], [6.897, 8.544, 2.24]], "In": [[6.306, 2.952, 0.231], [3.411, 10.646, 7.83], [8.322, 6.154, 0.008], [7.585, 4.017, 5.788], [5.799, 5.116, 8.9], [8.023, 8.649, 8.536], [0.485, 1.004, 1.869], [10.449, 6.044, 5.827], [4.445, 2.933, 6.234], [9.211, 3.627, 2.578], [5.779, 5.175, 3.502], [0.369, 4.454, 0.077], [2.404, 5.096, 8.28], [8.962, 10.555, 3.617], [2.927, 0.014, 4.736], [3.824, 10.772, 1.519], [9.897, 8.875, 1.014], [4.093, 7.911, 3.564], [3.146, 2.293, 9.84], [0.054, 2.438, 4.821], [9.511, 1.249, 10.117], [2.885, 2.956, 2.778], [6.695, 9.839, 5.555], [4.858, 7.619, 6.78], [5.042, 8.403, 10.235], [0.144, 9.555, 7.043]], "O": [[1.437, 6.175, 9.797], [5.877, 3.262, 4.631], [1.856, 0.784, 8.858], [7.002, 0.408, 4.03], [7.087, 0.498, 7.004], [6.906, 8.197, 6.869], [4.712, 9.105, 5.206], [9.615, 2.384, 8.381], [6.142, 3.79, 7.296], [4.535, 6.221, 5.068], [9.852, 5.263, 1.479], [10.505, 7.141, 4.046], [3.012, 3.18, 7.681], [2.833, 9.539, 3.084], [0.286, 1.289, 6.5], [4.558, 0.894, 9.289], [5.486, 9.361, 1.324], [10.721, 4.363, 4.098], [3.752, 6.926, 0.193], [4.566, 3.912, 10.274], [6.662, 9.73, 9.681], [7.467, 1.436, 10.171], [4.127, 0.882, 6.201], [1.085, 8.601, 9.213], [8.29, 7.407, 1.672], [10.199, 7.623, 7.331], [1.389, 3.489, 9.463], [9.899, 5.468, 9.565], [3.006, 3.769, 4.754], [8.844, 2.426, 5.53], [2.982, 9.507, 0.051], [1.568, 5.742, 6.44], [10.784, 9.902, 2.772], [9.503, 10.446, 8.372], [8.948, 5.101, 6.87], [7.83, 5.215, 4.003], [7.249, 3.126, 2.133], [6.629, 6.937, 9.69], [8.195, 10.04, 1.633], [7.474, 4.35, 10.039], [1.571, 1.474, 3.693], [10.3, 2.595, 0.711], [9.379, 10.246, 5.676], [4.144, 1.197, 3.354], [5.678, 7.047, 2.592], [4.219, 8.834, 8.331], [4.225, 6.011, 7.936], [9.328, 7.964, 10.044], [4.653, 4.033, 2.17], [7.652, 8.685, 3.962], [2.496, 1.554, 1.0], [5.57, 1.232, 1.238], [10.705, 10.729, 0.197], [9.772, 1.646, 3.163], [1.892, 4.541, 1.622], [2.288, 6.737, 3.647], [2.03, 9.786, 6.311], [0.798, 7.662, 1.263]], "Sn": [[9.051, 0.99, 6.9], [6.032, 1.854, 3.164]], "Zn": [[8.629, 6.964, 3.63], [3.698, 5.162, 0.859], [6.86, 10.774, 0.468], [0.619, 5.815, 2.699], [1.091, 8.414, 3.174], [8.925, 4.165, 8.556], [1.408, 10.297, 10.069], [6.324, 0.599, 8.723], [0.98, 2.295, 7.949]]}}, "structure_relaxed_by_dft": {"cubic_cell_side_angstrom": 10.877, "positions_angstrom": {"Ga": [[2.109, 7.753, 10.762], [2.745, 5.546, 5.022], [10.771, 7.127, 9.065], [6.899, 8.544, 2.238]], "In": [[6.295, 2.953, 0.227], [3.412, 10.632, 7.84], [8.328, 6.156, 0.005], [7.581, 4.005, 5.791], [5.797, 5.124, 8.894], [8.032, 8.651, 8.526], [0.474, 1.003, 1.877], [10.44, 6.046, 5.824], [4.443, 2.917, 6.232], [9.189, 3.656, 2.617], [5.778, 5.163, 3.505], [0.366, 4.443, 0.084], [2.405, 5.088, 8.284], [8.96, 10.566, 3.625], [2.946, 10.865, 4.734], [3.819, 10.769, 1.508], [9.891, 8.879, 1.018], [4.091, 7.904, 3.515], [3.138, 2.284, 9.852], [0.075, 2.443, 4.827], [9.514, 1.261, 10.118], [2.879, 2.945, 2.77], [6.671, 9.852, 5.55], [4.854, 7.612, 6.759], [5.052, 8.395, 10.226], [0.156, 9.552, 7.056]], "O": [[1.447, 6.17, 9.805], [5.877, 3.256, 4.633], [1.857, 0.779, 8.851], [7.004, 0.427, 4.037], [7.096, 0.494, 7.004], [6.891, 8.213, 6.868], [4.701, 9.097, 5.174], [9.611, 2.383, 8.379], [6.129, 3.8, 7.292], [4.538, 6.212, 5.063], [9.854, 5.263, 1.484], [10.5, 7.153, 4.05], [3.003, 3.169, 7.668], [2.824, 9.534, 3.064], [0.293, 1.277, 6.498], [4.56, 0.899, 9.297], [5.468, 9.352, 1.337], [10.73, 4.38, 4.124], [3.764, 6.935, 0.216], [4.553, 3.916, 10.263], [6.669, 9.724, 9.684], [7.469, 1.447, 10.167], [4.145, 0.861, 6.207], [1.099, 8.605, 9.18], [8.293, 7.407, 1.67], [10.182, 7.622, 7.326], [1.388, 3.483, 9.469], [9.899, 5.46, 9.565], [3.006, 3.755, 4.746], [8.864, 2.438, 5.544], [2.984, 9.513, 0.033], [1.559, 5.731, 6.447], [10.774, 9.911, 2.776], [9.505, 10.442, 8.381], [8.926, 5.116, 6.869], [7.843, 5.198, 3.993], [7.246, 3.128, 2.126], [6.635, 6.938, 9.679], [8.188, 10.048, 1.638], [7.462, 4.358, 10.047], [1.574, 1.464, 3.694], [10.302, 2.59, 0.714], [9.388, 10.248, 5.677], [4.144, 1.189, 3.358], [5.689, 7.023, 2.58], [4.238, 8.827, 8.321], [4.215, 6.016, 7.936], [9.332, 7.965, 10.045], [4.655, 4.023, 2.163], [7.642, 8.692, 3.969], [2.49, 1.551, 1.002], [5.562, 1.229, 1.229], [10.691, 10.727, 0.203], [9.766, 1.664, 3.177], [1.896, 4.533, 1.62], [2.287, 6.733, 3.644], [2.039, 9.766, 6.308], [0.794, 7.674, 1.261]], "Sn": [[9.059, 0.99, 6.904], [6.025, 1.856, 3.155]], "Zn": [[8.62, 6.971, 3.635], [3.693, 5.157, 0.849], [6.86, 10.776, 0.463], [0.615, 5.823, 2.697], [1.08, 8.418, 3.189], [8.916, 4.162, 8.552], [1.388, 10.3, 10.07], [6.327, 0.603, 8.725], [1.002, 2.298, 7.932]]}}, "run_times": ["melt and quench on the learned potential PET-MAD-S 1.6 (with VASP's single points, to correct its pressure), 6 runs (97 to 102 atoms): 2,550 to 4,444 s each on 16 vCPUs (AMD EPYC, Intel Xeon).", "r²SCAN+rVV10 relaxation in VASP, 6 runs (97 to 102 atoms): 1,694 to 5,593 s each on 16 vCPUs (AMD EPYC, Intel Xeon).", "r²SCAN response to a field in VASP, 4 runs (97 to 102 atoms): 1,913 to 3,102 s each on 16 vCPUs (AMD EPYC, Intel Xeon).", "r²SCAN+rVV10 force constants in VASP, 4 runs (97 to 102 atoms): 1,378 to 4,574 s each on 16 vCPUs (Intel Xeon).", "r²SCAN+rVV10 elastic constants in VASP, 6 runs (97 to 102 atoms): 2,334 to 7,270 s each on 16 vCPUs (AMD EPYC, Intel Xeon).", "HSE06 levels in VASP, 4 runs (97 to 102 atoms): 246 to 465 s each on 16 vCPUs (AMD EPYC, Intel Xeon).", "r²SCAN optical spectrum in VASP, 4 runs (97 to 102 atoms): 1,153 to 2,925 s each on 16 vCPUs (AMD EPYC, Intel Xeon)."]}